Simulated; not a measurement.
{"formula": "NiAuF", "space_group": "Cmc2_1", "property": "magnetic ground state among collinear orders", "method": {"name": "r²SCAN", "program": "dft", "known_error": "On oxides and halides that come out as metals without a U in our tests, it told rightly whether a magnet has a net moment or is an antiferromagnet in 25 of 44, and gave moments to 32 of 38 that have no magnetic order. Its competing phases and elements may have used any of our builds. Put on one zero, their energies agreed within 0.13 meV per atom in nine of ten, but about one magnetic run in fifty ended in another state."}, "notes": ["The moments are spins alone, and a site's is that within a sphere whose radius is about 0.4 of its atom's shortest bond.", "The values with spin–orbit coupling rest on a further run, with no atom moved and the spins started along c. All the others leave it out.", "Plain r²SCAN's moments in the antiferromagnetic metals that we tested were about right where the measured ones are large, but 1 to 2 μB too high where those are about 2 μB or less. Plain r²SCAN also gives moments, small or large, to many metals that have no magnetic order.", "Without a U, r²SCAN can turn an insulating oxide or halide with moments into a metal."], "caution": "Some of these results are doubtful; see the notes after them.", "values": {"magnetic_order": "antiferromagnetic", "kind_of_order_is_decided_in_this_method": true, "net_moment_μB_per_formula_unit": 0.0, "site_moments_μB": {"Ni": [1.39, -1.39]}, "with_spin_orbit": {"sizes_of_spin_moments_μB": {"Ni": 1.4}}, "without_it_on_the_same_k_points": {"sizes_of_spin_moments_μB": {"Ni": 1.4}}, "list_of_orders": [{"order": "the ground state's order (spins opposed in none of the Ni–Ni pairs at 2.81 Å, all at 3.78 Å and all at 4.52 Å)", "energy_meV_per_magnetic_atom": -50}, {"order": "spins opposed in none of the Ni–Ni pairs at 2.81 Å, none at 3.78 Å and all at 4.52 Å", "energy_meV_per_magnetic_atom": -34}, {"order": "spins opposed in none of the Ni–Ni pairs at 2.81 Å, all at 3.78 Å and none at 4.52 Å", "energy_meV_per_magnetic_atom": -20}, {"order": "parallel spins", "energy_meV_per_magnetic_atom": 0}, {"order": "spins opposed in all of the Ni–Ni pairs at 2.81 Å, half at 3.78 Å and all at 4.52 Å", "energy_meV_per_magnetic_atom": 41}]}, "structure": {"cell": {"a": 2.806, "b": 12.073, "c": 5.212}, "sites": [["Ni", "4a", 0, 0.1529, 0], ["Au", "4a", 0, 0.4777, 0.2005], ["F", "4a", 0, 0.2644, 0.7041]], "relaxed_in": "r²SCAN", "starting_structure": "a calculated one from the Alexandria database"}, "ground_state": {"method": "r²SCAN", "program": "dft", "energy_above_hull_meV_per_atom": 277}, "notes_on_the_results": {"notes": ["By their coarse meshes of k-points, the list's energies can be several meV off.", "Spins are parallel out to 2.81 Å, and opposed in all of the Ni–Ni pairs at 3.78 Å and in all at 4.52 Å. The spins form alternating (001) layers, 2.6 Å apart.", "This is the lowest state found from 20 collinear starts. The list's distances and energies, per Ni, are from rougher runs with fewer k-points, on one structure close to the final one. With the two compared states relaxed and with the full k-points, this state lies 41 meV per Ni below parallel spins."]}}